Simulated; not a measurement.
{"material": "HfN on O-terminated diamond(110)", "family": "contacts to diamond", "design": {"semiconductor": "diamond", "face": "(110)", "contact": "HfN", "termination": "O"}, "name": "HfN on O-terminated diamond(110)", "semiconductor": "diamond", "semiconductor_face": "(110)", "contact": "HfN", "contact_structure": "rock salt", "contact_space_group": "Fm-3m", "spin": "none, so any magnetic order is left out", "terminating_element": "O", "segregated_element": null, "method": "Periodic cells of alternating semiconductor and contact, each with two interfaces and its own orientation of the contact, which takes the strain. The learned potential PET-MAD chose each cell's endings and arrangement. Our DFT code then relaxed all but the semiconductor's middle in r²SCAN (PAW, 480 eV). A barrier joins r²SCAN's Fermi level to the bulk's HSE06 band edges through the electrostatic potential in that middle, with spin–orbit coupling in the valence edge. It and the interface energy are means of the cell's two interfaces. The interface energy is against the bulk semiconductor and the strained contact, whose strain energy is the learned potential's, at the chemical potentials given, which are in the middle of any range that is left free, and against the pure element for any added atoms. That with no reservoir has each cell at the potentials that favour it least, of those that the two crystals allow. A relaxation has settled once its forces are under 0.12 eV/Å and the next step promises under 0.03 eV, or once they are under 0.35 eV/Å and two steps have gained under 0.03 eV.", "check_against_measurements": {"summary": "This method failed its comparison with measurements on such contacts. Against published hole barriers of 38 contacts on bare or terminated diamond, it was 0.62 eV off (root mean square), and 0.31 eV too high on average. The difference between two contacts or terminations was 0.66 eV off, which ties with the 0.67 eV of predicting none. Compounds and interface energies are unchecked. That comparison came before terminated faces were made to keep their order, and a rerun of most of those cases was no better. The calculated gap is 5.30 eV, against a measured 5.47 (as quoted by Baumann and Nemanich, Journal of Applied Physics 83, 2072, 1998). So these values are this method's, and aren't known to be a real contact's.", "properties": {}}, "notes": ["with one cell, the barrier is that of the arrangement found, and another search could give a different one", "the interface energy includes the added atoms' binding, against their own gas or crystal, so it can be negative", "every interface is clean and at 0 K; the search lets the outer 3 to 4 Å of each crystal mix, which for a reactive metal can take up most or all of the contact, as that may be only 11 Å thick", "the search is short and can miss the lowest arrangement, and the barriers have no image lowering or band bending", "the k-mesh is shifted to leave out the zone's centre, so states at a band's very edge aren't sampled; a negative barrier means that the Fermi level lies in the band, and its size is rough", "VASP supplied the band edges' small steps from the k-mesh to the true extrema, and the spin–orbit shift", "each face has one terminating atom for each of its outer atoms, and the search favoured arrangements that keep that layer on it under the contact"], "electron_barrier_eV": 4.49, "hole_barrier_eV": 0.81, "hse06_band_gap_eV": 5.3, "interface_energy_J_per_m2": -1.81, "interface_energy_with_no_reservoir_J_per_m2": -1.81, "values_are": "means over the cells", "cells_without_a_result": 0, "barrier_standard_error_eV": 0.52, "barrier_standard_error_is": "from the 0.52 eV by which such a contact's cells usually scatter", "chemical_potentials_against_the_elements_eV": {"C": 0.0, "Hf": -1.88, "N": -1.88}, "cells": [{"contact_face": "(100)", "contact_strains_percent": [5.6, -0.5], "area_angstrom2": 53.8, "formula": "C180Hf30N30O24", "electron_barrier_eV": 4.49, "hole_barrier_eV": 0.81, "interface_energy_J_per_m2": -1.81, "k_mesh": [4, 4, 1], "largest_force_eV_per_angstrom": 0.198, "relaxation_settled": true, "thickest_mixed_layer_angstrom": 0.0, "contact_atoms": 60, "contact_atoms_over_3.6_angstrom_from_the_semiconductors": 50, "structure_from_the_learned_potential": {"lattice_angstrom": [[0.0, 7.121, 0.0], [-7.553, 0.0, 0.0], [-1.009, 1.662, 36.143]], "species": ["N", "N", "N", "N", "N", "Hf", "Hf", "Hf", "Hf", "Hf", "N", "N", "N", "N", "N", "Hf", "Hf", "Hf", "Hf", "Hf", "O", "O", "O", "O", "O", "O", "O", "O", "O", "O", "O", "O", "C", "C", "C", "C", "C", "C", "C", "C", "C", "C", "C", "C", "C", "C", "C", "C", "C", "C", "C", "C", "C", "C", "C", "C", "C", "C", "C", "C", "C", "C", "C", "C", "C", "C", "C", "C", "C", "C", "C", "C", "C", "C", "C", "C", "C", "C", "C", "C", "C", "C", "C", "C", "C", "C", "C", "C", "C", "C", "C", "C", "C", "C", "C", "C", "C", "C", "C", "C", "C", "C", "C", "C", "C", "C", "C", "C", "C", "C", "C", "C", "C", "C", "C", "C", "C", "C", "C", "C", "C", "C", "C", "C", "C", "C", "C", "C", "C", "C", "C", "C", "C", "C", "C", "C", "C", "C", "C", "C", "C", "C", "C", "C", "C", "C", "C", "C", "C", "C", "C", "C", "C", "C", "C", "C", "C", "C", "C", "C", "C", "C", "C", "C", "C", "C", "C", "C", "C", "C", "C", "C", "C", "C", "C", "C", "C", "C", "C", "C", "C", "C", "C", "C", "C", "C", "C", "C", "C", "C", "C", "C", "C", "C", "C", "C", "C", "C", "C", "C", "C", "C", "C", "C", "C", "C", "C", "C", "C", "C", "C", "C", "O", "O", "O", "O", "O", "O", "O", "O", "O", "O", "O", "O", "Hf", "Hf", "Hf", "Hf", "Hf", "N", "N", "N", "N", "N", "Hf", "Hf", "Hf", "Hf", "Hf", "N", "N", "N", "N", "N", "N", "N", "N", "N", "N", "Hf", "Hf", "Hf", "Hf", "Hf", "N", "N", "N", "N", "N", "Hf", "Hf", "Hf", "Hf", "Hf"], "cartesian_positions_angstrom": [[-1.744, 3.908, -15.397], [-4.802, 2.444, -15.389], [-0.262, 1.063, -15.363], [-3.263, 6.729, -15.354], [-6.28, 5.3, -15.34], [-7.087, 3.131, -15.156], [-1.03, 6.041, -15.131], [-5.468, 0.336, -15.124], [-3.982, 4.559, -15.09], [-2.519, 1.767, -15.047], [-0.679, 6.093, -13.208], [-2.732, 2.12, -13.172], [-4.334, 4.616, -13.159], [-6.988, 3.143, -13.124], [-5.537, 0.294, -13.107], [-6.322, 5.219, -12.806], [-4.794, 2.583, -12.235], [-0.005, 0.757, -12.149], [-1.388, 3.561, -11.87], [-3.681, 6.736, -11.816], [-1.284, 1.68, -10.948], [-6.241, 1.64, -10.923], [-6.281, 5.163, -10.9], [-3.763, 1.546, -10.888], [-1.32, 5.226, -10.868], [-3.749, 5.148, -10.759], [-4.997, 3.447, -10.48], [0.0, 7.009, -10.461], [-0.008, 3.474, -10.422], [-5.041, 6.998, -10.41], [-2.608, 3.434, -10.387], [-2.458, 7.078, -10.32], [-6.293, 5.39, -9.509], [-6.282, 1.857, -9.505], [-1.265, 5.391, -9.477], [-1.261, 1.839, -9.471], [-3.787, 1.799, -9.463], [-3.758, 5.41, -9.413], [0.001, 6.248, -9.388], [-5.022, 2.693, -9.38], [-0.004, 2.684, -9.37], [-2.536, 2.649, -9.338], [-5.035, 6.237, -9.332], [-2.496, 6.255, -9.291], [-6.295, 4.428, -8.234], [-6.29, 0.886, -8.222], [-1.263, 4.424, -8.212], [-1.25, 0.876, -8.206], [-3.781, 0.863, -8.2], [-3.769, 4.439, -8.192], [0.009, 0.008, -8.164], [-5.028, 3.568, -8.157], [-0.0, 3.561, -8.146], [-5.044, 0.004, -8.132], [-2.523, 3.548, -8.129], [-2.505, 0.008, -8.106], [-6.295, 1.784, -6.933], [-1.249, 5.341, -6.931], [-6.301, 5.337, -6.945], [-3.783, 1.781, -6.93], [-1.253, 1.784, -6.928], [-3.779, 5.349, -6.919], [-7.548, 6.238, -6.92], [-7.551, 2.673, -6.91], [-5.039, 2.672, -6.915], [-5.048, 6.228, -6.905], [-2.518, 2.666, -6.898], [-2.51, 6.229, -6.89], [-6.294, 0.884, -5.666], [-1.26, 4.45, -5.664], [-6.295, 4.447, -5.672], [-3.776, 4.449, -5.665], [-1.263, 0.887, -5.664], [-5.036, 3.56, -5.662], [-3.779, 0.89, -5.662], [-7.557, -0.002, -5.66], [-0.002, 3.561, -5.661], [-5.035, -0.006, -5.657], [-2.517, 3.557, -5.653], [-2.521, -0.008, -5.646], [-5.037, 2.672, -4.404], [-6.294, 5.34, -4.408], [-6.296, 1.784, -4.406], [0.004, 6.231, -4.403], [-7.553, 2.676, -4.404], [-1.258, 5.348, -4.404], [-1.255, 1.783, -4.406], [-3.782, 5.34, -4.405], [-2.515, 2.672, -4.4], [-3.776, 1.785, -4.404], [-5.04, 6.232, -4.4], [-2.522, 6.229, -4.395], [0.0, 0.0, -3.147], [-1.259, 4.451, -3.147], [0.0, 3.561, -3.147], [-1.259, 0.89, -3.147], [-5.036, 0.0, -3.147], [-6.294, 4.451, -3.147], [-5.036, 3.561, -3.147], [-6.294, 0.89, -3.147], [-2.518, 0.0, -3.147], [-3.777, 4.451, -3.147], [-2.518, 3.561, -3.147], [-3.777, 0.89, -3.147], [-6.294, 1.78, -1.888], [0.0, 6.231, -1.888], [-6.294, 5.341, -1.888], [0.0, 2.67, -1.888], [-3.777, 1.78, -1.888], [-5.036, 6.231, -1.888], [-3.777, 5.341, -1.888], [-5.036, 2.67, -1.888], [-1.259, 1.78, -1.888], [-2.518, 6.231, -1.888], [-1.259, 5.341, -1.888], [-2.518, 2.67, -1.888], [-5.036, 3.561, -0.629], [-6.294, 0.89, -0.629], [-5.036, 0.0, -0.629], [-6.294, 4.451, -0.629], [-2.518, 3.561, -0.629], [-3.777, 0.89, -0.629], [-2.518, 0.0, -0.629], [-3.777, 4.451, -0.629], [0.0, 3.561, -0.629], [-1.259, 0.89, -0.629], [0.0, 0.0, -0.629], [-1.259, 4.451, -0.629], [-3.777, 5.341, 0.629], [-5.036, 2.67, 0.629], [-3.777, 1.78, 0.629], [-5.036, 6.231, 0.629], [-1.259, 5.341, 0.629], [-2.518, 2.67, 0.629], [-1.259, 1.78, 0.629], [-2.518, 6.231, 0.629], [-6.294, 5.341, 0.629], [-7.553, 2.67, 0.629], [-6.294, 1.78, 0.629], [-7.553, 6.231, 0.629], [-2.518, 0.0, 1.888], [-3.777, 4.451, 1.888], [-2.518, 3.561, 1.888], [-3.777, 0.89, 1.888], [0.0, 0.0, 1.888], [-1.259, 4.451, 1.888], [0.0, 3.561, 1.888], [-1.259, 0.89, 1.888], [-5.036, 0.0, 1.888], [-6.294, 4.451, 1.888], [-5.036, 3.561, 1.888], [-6.294, 0.89, 1.888], [-1.259, 1.78, 3.147], [-2.518, 6.231, 3.147], [-1.259, 5.341, 3.147], [-2.518, 2.67, 3.147], [-6.294, 1.78, 3.147], [-7.553, 6.231, 3.147], [-6.294, 5.341, 3.147], [-7.553, 2.67, 3.147], [-3.777, 1.78, 3.147], [-5.036, 6.231, 3.147], [-3.777, 5.341, 3.147], [-5.036, 2.67, 3.147], [-1.262, 4.459, 4.397], [-1.257, 0.894, 4.397], [-2.522, 3.567, 4.41], [-2.518, 0.005, 4.41], [-3.778, 0.891, 4.4], [-3.782, 4.456, 4.407], [-7.552, 0.002, 4.405], [-7.555, 3.566, 4.407], [-6.297, 4.458, 4.401], [-6.295, 0.893, 4.403], [-5.041, 3.566, 4.416], [-5.036, 0.005, 4.412], [-1.264, 5.339, 5.64], [-1.26, 1.776, 5.647], [-3.784, 5.342, 5.667], [-6.293, 5.339, 5.653], [-3.781, 1.772, 5.656], [-6.292, 1.774, 5.66], [-2.522, 6.231, 5.674], [-2.524, 2.662, 5.671], [-7.55, 2.664, 5.667], [-7.554, 6.231, 5.666], [-5.04, 6.232, 5.681], [-5.035, 2.663, 5.68], [-1.27, 4.44, 6.852], [-1.264, 0.891, 6.872], [-6.285, 4.444, 6.878], [-3.779, 0.882, 6.891], [-3.778, 4.441, 6.904], [-6.301, 0.877, 6.901], [-7.549, 3.585, 6.937], [-2.523, 3.57, 6.95], [-0.012, 0.014, 6.945], [-2.522, 0.017, 6.96], [-5.034, 3.567, 6.967], [-5.036, 0.015, 6.976], [-1.283, 5.31, 8.04], [-1.24, 1.793, 8.076], [-6.293, 5.327, 8.084], [-3.774, 1.762, 8.111], [-6.308, 1.75, 8.124], [-3.783, 5.314, 8.133], [-0.019, 6.154, 8.166], [-7.542, 2.644, 8.196], [-2.514, 2.603, 8.21], [-2.516, 6.168, 8.223], [-5.049, 2.588, 8.243], [-5.037, 6.177, 8.255], [-1.313, 4.476, 9.059], [-1.165, 1.002, 9.118], [-6.287, 4.554, 9.154], [-3.765, 0.965, 9.158], [-3.783, 4.537, 9.196], [-6.341, 0.984, 9.212], [-0.033, 6.404, 9.52], [-0.014, 2.888, 9.628], [-2.459, 6.33, 9.62], [-5.054, 6.398, 9.65], [-5.094, 2.8, 9.666], [-2.49, 2.759, 9.691], [-0.099, 4.804, 10.563], [-2.379, 0.882, 10.609], [-3.774, 3.679, 10.894], [-6.528, 1.851, 10.969], [-5.0, 6.341, 11.55], [-5.787, 4.147, 11.846], [-4.322, 1.304, 11.86], [-1.032, 2.339, 11.908], [-6.984, 6.957, 11.904], [-3.089, 5.461, 11.946], [-1.248, 2.677, 13.786], [-7.333, 7.003, 13.835], [-2.735, 5.525, 13.869], [-5.85, 4.104, 13.866], [-4.232, 1.313, 13.894], [-5.039, 6.27, 14.078], [-0.501, 4.838, 14.093], [-3.505, 3.382, 14.102], [-2.02, 0.538, 14.134], [-6.515, 2.002, 14.132], [-4.273, 1.272, 16.267], [-2.77, 5.544, 16.275], [-1.253, 2.696, 16.293], [-7.292, 6.972, 16.282], [-5.783, 4.129, 16.254], [-0.495, 4.828, 16.315], [-6.545, 1.988, 16.321], [-5.04, 6.261, 16.294], [-3.517, 3.408, 16.303], [-1.999, 0.562, 16.316], [-5.033, 6.258, 18.6], [-3.519, 3.413, 18.588], [-2.003, 0.565, 18.604], [-0.499, 4.837, 18.616], [-6.542, 1.98, 18.629], [-1.256, 2.698, 18.58], [-7.284, 6.965, 18.588], [-5.779, 4.118, 18.564], [-4.279, 1.278, 18.57], [-2.775, 5.544, 18.566]]}, "structure_relaxed_in_r2scan": {"lattice_angstrom": [[0.0, 7.121, 0.0], [-7.553, 0.0, 0.0], [-0.986, 1.777, 36.035]], "species": ["N", "N", "N", "N", "N", "Hf", "Hf", "Hf", "Hf", "Hf", "N", "N", "N", "N", "N", "Hf", "Hf", "Hf", "Hf", "Hf", "O", "O", "O", "O", "O", "O", "O", "O", "O", "O", "O", "O", "C", "C", "C", "C", "C", "C", "C", "C", "C", "C", "C", "C", "C", "C", "C", "C", "C", "C", "C", "C", "C", "C", "C", "C", "C", "C", "C", "C", "C", "C", "C", "C", "C", "C", "C", "C", "C", "C", "C", "C", "C", "C", "C", "C", "C", "C", "C", "C", "C", "C", "C", "C", "C", "C", "C", "C", "C", "C", "C", "C", "C", "C", "C", "C", "C", "C", "C", "C", "C", "C", "C", "C", "C", "C", "C", "C", "C", "C", "C", "C", "C", "C", "C", "C", "C", "C", "C", "C", "C", "C", "C", "C", "C", "C", "C", "C", "C", "C", "C", "C", "C", "C", "C", "C", "C", "C", "C", "C", "C", "C", "C", "C", "C", "C", "C", "C", "C", "C", "C", "C", "C", "C", "C", "C", "C", "C", "C", "C", "C", "C", "C", "C", "C", "C", "C", "C", "C", "C", "C", "C", "C", "C", "C", "C", "C", "C", "C", "C", "C", "C", "C", "C", "C", "C", "C", "C", "C", "C", "C", "C", "C", "C", "C", "C", "C", "C", "C", "C", "C", "C", "C", "C", "C", "C", "C", "C", "C", "C", "C", "C", "O", "O", "O", "O", "O", "O", "O", "O", "O", "O", "O", "O", "Hf", "Hf", "Hf", "Hf", "Hf", "N", "N", "N", "N", "N", "Hf", "Hf", "Hf", "Hf", "Hf", "N", "N", "N", "N", "N", "N", "N", "N", "N", "N", "Hf", "Hf", "Hf", "Hf", "Hf", "N", "N", "N", "N", "N", "Hf", "Hf", "Hf", "Hf", "Hf"], "cartesian_positions_angstrom": [[-1.763, 3.843, -15.322], [-4.805, 2.389, -15.326], [-0.295, 0.999, -15.293], [-3.262, 6.668, -15.3], [-6.309, 5.239, -15.259], [-7.09, 3.068, -15.146], [-1.05, 5.98, -15.078], [-5.47, 0.284, -15.134], [-3.998, 4.518, -15.079], [-2.526, 1.702, -15.025], [-0.728, 6.03, -13.122], [-2.722, 1.923, -13.112], [-4.314, 4.567, -13.122], [-7.014, 3.087, -13.088], [-5.528, 0.227, -13.077], [-6.324, 5.188, -12.8], [-4.788, 2.548, -12.249], [-0.002, 0.782, -12.214], [-1.422, 3.51, -11.93], [-3.643, 6.788, -11.903], [-1.29, 1.663, -10.974], [-6.247, 1.612, -10.936], [-6.296, 5.143, -10.874], [-3.778, 1.528, -10.889], [-1.326, 5.151, -10.76], [-3.698, 5.159, -10.763], [-4.994, 3.437, -10.5], [-0.031, 7.025, -10.453], [-0.025, 3.457, -10.47], [-5.003, 6.994, -10.425], [-2.616, 3.399, -10.428], [-2.46, 7.07, -10.319], [-6.305, 5.368, -9.532], [-6.295, 1.844, -9.509], [-1.272, 5.355, -9.461], [-1.264, 1.831, -9.473], [-3.797, 1.792, -9.452], [-3.746, 5.379, -9.432], [0.018, 6.304, -9.396], [-5.033, 2.68, -9.393], [-0.017, 2.681, -9.396], [-2.54, 2.639, -9.358], [-5.012, 6.27, -9.356], [-2.491, 6.299, -9.287], [-6.298, 4.431, -8.243], [-6.293, 0.887, -8.227], [-1.263, 4.422, -8.212], [-1.252, 0.886, -8.204], [-3.785, 0.874, -8.196], [-3.771, 4.425, -8.209], [0.004, 0.013, -8.156], [-5.038, 3.561, -8.174], [-0.003, 3.556, -8.163], [-5.044, 0.004, -8.139], [-2.524, 3.542, -8.146], [-2.509, 0.02, -8.098], [-6.293, 1.789, -6.945], [-1.258, 5.339, -6.936], [-6.295, 5.343, -6.952], [-3.785, 1.787, -6.931], [-1.252, 1.792, -6.935], [-3.774, 5.34, -6.932], [-7.552, 6.231, -6.922], [-7.549, 2.677, -6.916], [-5.04, 2.679, -6.92], [-5.037, 6.227, -6.912], [-2.519, 2.669, -6.906], [-2.515, 6.232, -6.892], [-6.294, 0.888, -5.675], [-1.256, 4.448, -5.669], [-6.295, 4.449, -5.677], [-3.778, 4.446, -5.668], [-1.256, 0.89, -5.671], [-5.038, 3.56, -5.662], [-3.779, 0.886, -5.669], [-7.553, -0.003, -5.664], [0.002, 3.56, -5.66], [-5.038, -0.005, -5.66], [-2.517, 3.558, -5.656], [-2.515, -0.002, -5.649], [-5.036, 2.668, -4.404], [-6.295, 5.342, -4.411], [-6.296, 1.781, -4.411], [0.002, 6.233, -4.405], [-7.555, 2.671, -4.404], [-1.257, 5.343, -4.408], [-1.259, 1.78, -4.408], [-3.778, 5.341, -4.408], [-2.518, 2.67, -4.402], [-3.777, 1.779, -4.409], [-5.037, 6.232, -4.404], [-2.518, 6.233, -4.399], [0.0, 0.0, -3.147], [-1.259, 4.451, -3.147], [0.0, 3.561, -3.147], [-1.259, 0.89, -3.147], [-5.036, 0.0, -3.147], [-6.294, 4.451, -3.147], [-5.036, 3.561, -3.147], [-6.294, 0.89, -3.147], [-2.518, 0.0, -3.147], [-3.777, 4.451, -3.147], [-2.518, 3.561, -3.147], [-3.777, 0.89, -3.147], [-6.294, 1.78, -1.888], [0.0, 6.231, -1.888], [-6.294, 5.341, -1.888], [0.0, 2.67, -1.888], [-3.777, 1.78, -1.888], [-5.036, 6.231, -1.888], [-3.777, 5.341, -1.888], [-5.036, 2.67, -1.888], [-1.259, 1.78, -1.888], [-2.518, 6.231, -1.888], [-1.259, 5.341, -1.888], [-2.518, 2.67, -1.888], [-5.036, 3.561, -0.629], [-6.294, 0.89, -0.629], [-5.036, 0.0, -0.629], [-6.294, 4.451, -0.629], [-2.518, 3.561, -0.629], [-3.777, 0.89, -0.629], [-2.518, 0.0, -0.629], [-3.777, 4.451, -0.629], [0.0, 3.561, -0.629], [-1.259, 0.89, -0.629], [0.0, 0.0, -0.629], [-1.259, 4.451, -0.629], [-3.777, 5.341, 0.629], [-5.036, 2.67, 0.629], [-3.777, 1.78, 0.629], [-5.036, 6.231, 0.629], [-1.259, 5.341, 0.629], [-2.518, 2.67, 0.629], [-1.259, 1.78, 0.629], [-2.518, 6.231, 0.629], [-6.294, 5.341, 0.629], [-7.553, 2.67, 0.629], [-6.294, 1.78, 0.629], [-7.553, 6.231, 0.629], [-2.518, 0.0, 1.888], [-3.777, 4.451, 1.888], [-2.518, 3.561, 1.888], [-3.777, 0.89, 1.888], [0.0, 0.0, 1.888], [-1.259, 4.451, 1.888], [0.0, 3.561, 1.888], [-1.259, 0.89, 1.888], [-5.036, 0.0, 1.888], [-6.294, 4.451, 1.888], [-5.036, 3.561, 1.888], [-6.294, 0.89, 1.888], [-1.259, 1.78, 3.147], [-2.518, 6.231, 3.147], [-1.259, 5.341, 3.147], [-2.518, 2.67, 3.147], [-6.294, 1.78, 3.147], [-7.553, 6.231, 3.147], [-6.294, 5.341, 3.147], [-7.553, 2.67, 3.147], [-3.777, 1.78, 3.147], [-5.036, 6.231, 3.147], [-3.777, 5.341, 3.147], [-5.036, 2.67, 3.147], [-1.258, 4.453, 4.392], [-1.261, 0.89, 4.398], [-2.52, 3.563, 4.411], [-2.521, 0.001, 4.411], [-3.78, 0.889, 4.401], [-3.779, 4.455, 4.405], [-7.554, 0.003, 4.41], [-7.55, 3.562, 4.41], [-6.292, 4.456, 4.401], [-6.294, 0.891, 4.405], [-5.036, 3.562, 4.416], [-5.037, 0.002, 4.416], [-1.26, 5.341, 5.633], [-1.262, 1.779, 5.647], [-3.779, 5.341, 5.665], [-6.291, 5.344, 5.653], [-3.778, 1.772, 5.656], [-6.291, 1.773, 5.662], [-2.518, 6.232, 5.678], [-2.524, 2.66, 5.676], [-7.549, 2.659, 5.672], [-7.553, 6.233, 5.675], [-5.034, 6.231, 5.693], [-5.034, 2.659, 5.685], [-1.268, 4.434, 6.842], [-1.255, 0.907, 6.888], [-6.289, 4.45, 6.882], [-3.774, 0.897, 6.905], [-3.785, 4.436, 6.899], [-6.292, 0.888, 6.914], [-7.546, 3.577, 6.933], [-2.527, 3.568, 6.945], [-0.007, 0.025, 6.952], [-2.517, 0.027, 6.953], [-5.043, 3.564, 6.966], [-5.031, 0.021, 6.986], [-1.286, 5.273, 8.033], [-1.236, 1.814, 8.098], [-6.319, 5.307, 8.098], [-3.758, 1.775, 8.136], [-6.295, 1.77, 8.133], [-3.795, 5.269, 8.137], [-0.033, 6.196, 8.177], [-7.531, 2.66, 8.192], [-2.51, 2.624, 8.214], [-2.504, 6.219, 8.205], [-5.034, 2.609, 8.25], [-5.024, 6.206, 8.274], [-1.318, 4.5, 9.065], [-1.161, 1.055, 9.169], [-6.329, 4.581, 9.166], [-3.748, 0.999, 9.209], [-3.746, 4.545, 9.194], [-6.332, 1.015, 9.24], [-0.079, 6.414, 9.507], [0.004, 2.924, 9.63], [-2.449, 6.421, 9.505], [-5.036, 6.428, 9.616], [-5.082, 2.838, 9.676], [-2.482, 2.79, 9.719], [-0.133, 4.787, 10.646], [-2.354, 0.941, 10.671], [-3.777, 3.666, 10.955], [-6.542, 1.899, 10.989], [-5.003, 6.382, 11.542], [-5.803, 4.215, 11.819], [-4.315, 1.357, 11.83], [-1.05, 2.507, 11.857], [-7.014, 6.993, 11.863], [-3.048, 5.533, 11.864], [-1.249, 2.74, 13.767], [-7.33, 7.046, 13.82], [-2.726, 5.583, 13.82], [-5.86, 4.158, 13.875], [-4.238, 1.375, 13.89], [-5.02, 6.324, 14.001], [-0.513, 4.895, 14.041], [-3.48, 3.443, 14.035], [-2.013, 0.599, 14.066], [-6.522, 2.052, 14.068], [-4.251, 1.329, 16.204], [-2.765, 5.602, 16.216], [-1.265, 2.749, 16.242], [-7.295, 7.027, 16.223], [-5.772, 4.184, 16.185], [-0.478, 4.878, 16.276], [-6.533, 2.039, 16.28], [-5.04, 6.322, 16.237], [-3.529, 3.477, 16.25], [-1.996, 0.62, 16.266], [-5.02, 6.313, 18.555], [-3.497, 3.47, 18.535], [-1.996, 0.616, 18.561], [-0.511, 4.889, 18.573], [-6.543, 2.034, 18.592], [-1.232, 2.741, 18.528], [-7.275, 7.017, 18.54], [-5.782, 4.18, 18.497], [-4.284, 1.34, 18.501], [-2.765, 5.598, 18.512]]}}], "run_times": ["structure search with the learned potential PET-MAD, 2 runs (134 to 264 atoms): 1,107 to 2,047 s each on 16 vCPUs (AMD EPYC).", "r²SCAN relaxation in our DFT code (264 atoms): 716 s on 16 vCPUs (AMD EPYC).", "r²SCAN single point in our DFT code (264 atoms): 891 s on 16 vCPUs (AMD EPYC)."]}